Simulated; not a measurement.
{"formula": "NaPF6·H2O", "space_group": "Pnna", "property": "lattice thermal conductivity", "of": {"temperature_K": 300}, "method": {"name": "the phonons' Boltzmann equation with three-phonon, four-phonon and isotope scattering, and wave-like tunnelling between branches, on forces from r²SCAN", "program": "The DFT code, phono3py 4.13 and FourPhonon 1.3, with our own scripts for the force constants", "known_error": "In our tests near 300 K, some in PBEsol, crystals that were too anharmonic for this method or had imaginary modes came out at 0.3 to 4 times the measured value."}, "notes": ["An element's sites are numbered in the order in which the structure lists them.", "Wavevectors q are in the reciprocal axes of the conventional cell.", "The remaining notes are on the crystal's structure and ground state.", "The gap of a halide in r²SCAN is typically 25 to 35% too narrow, by our tests."], "caution": "Some of these results are doubtful; see the notes after them.", "structure": {"cell": {"a": 10.398, "b": 7.873, "c": 6.044}, "sites": [["Na", "4d", 0.2289, 0.25, 0.25], ["H", "8e", 0.1764, 0.5105, 0.9276], ["P", "4a", 0, 0, 0], ["O", "4c", 0.25, 0, 0.4757], ["F", "8e", -0.0014, 0.5472, 0.7602], ["F", "8e", 0.0987, 0.6544, 0.4553], ["F", "8e", 0.1204, 0.1267, 0.9588]], "relaxed_in": "r²SCAN", "starting_structure": "a measured one from the Crystallography Open Database"}, "values": {"conductivity_W_per_m_K": null}, "ground_state": {"method": "r²SCAN", "program": "dft", "energy_above_hull_meV_per_atom": 7, "magnetic_order": "none"}, "notes_on_the_results": {"notes": ["The conductivity isn't settled, since at 300 K the calculated widths of its phonons are on average 58.9% of their frequencies, counting none as over 100%, and we trust this perturbation theory only up to 8%. Without four-phonon scattering, whose calculated rates are unsure once they are so high, the mean width would be 16.4%. The fitted force constants give no imaginary phonon.", "The solution itself came to 2.90 W/(m K), as a mean over directions. That and the figures below may be far off, and count as no values. In our tests, crystals that were too anharmonic mostly came out at 0.4 to 0.9 times their measured conductivities, but CuI at 4 times. The force constants were fitted to the forces in 36 randomly displaced supercells, with Born charges found by perturbation theory with r²SCAN.", "By direction, the solution came to 3.93 W/(m K) along a, 2.17 along b and 2.59 along c.", "The heat capacity is 2.47 MJ/(m³ K). In displacements as large as classical thermal motion's, the cubic forces are 15% of the harmonic ones. The strongest bonds set that figure, which says little of a loosely held atom. Over all the modes, most of which carry little heat, the phonons' widths are on average 58.9% of their frequencies, and would be 16.4% without four-phonon scattering. Four-phonon collisions make 68% of the scattering of those that carry the heat.", "Half of the heat is carried by phonons below 108 cm⁻¹, and nine tenths below 846, in a spectrum that reaches 3796 and whose widest gap runs from 1635 to 3713. Half is carried by free paths of over 0.09 nm, in modes that hold 6.7% of the heat capacity. Half is carried by phonons that are faster than 0.94 km/s, and half by those that live longer than 0.10 ps. These medians follow whichever modes still carry the heat, so more scattering can raise them.", "By frequency, in steps of 100 cm⁻¹ from zero, the shares of the heat are 42, 17, 12, 3, 2, 3, 0, 0 and 20%. By branch, counted from the lowest at each wavevector, the first 6 carry 2, 5, 4, 2, 4 and 3%, and the other 126 together 81%.", "These are the 8 modes with the largest shares of the heat on this mesh of 105 wavevectors, each with its number of equivalent wavevectors, its frequency, speed and lifetime, and their joint share: branch 26 at q = (1/3, 1/5, 1/7), ×8, 102 cm⁻¹, 1.8 km/s, 0.12 ps, 1.8%; branch 2 at q = (0, 1/5, 1/7), ×4, 18 cm⁻¹, 1.3 km/s, 0.35 ps, 1.8%; branch 5 at q = (0, 1/5, 0), ×2, 25 cm⁻¹, 2.0 km/s, 0.24 ps, 1.7%; branch 3 at q = (0, 0, 1/7), ×2, 16 cm⁻¹, 1.9 km/s, 0.30 ps, 1.6%; branch 2 at q = (1/3, 0, 1/7), ×4, 21 cm⁻¹, 1.1 km/s, 0.31 ps, 1.3%; branch 6 at q = (1/3, 2/5, 1/7), ×8, 40 cm⁻¹, 1.0 km/s, 0.24 ps, 1.2%; branch 26 at q = (1/3, 1/5, 0), ×4, 101 cm⁻¹, 2.0 km/s, 0.13 ps, 1.2%; branch 4 at q = (0, 0, 1/7), ×2, 23 cm⁻¹, 2.6 km/s, 0.08 ps, 0.9%. The modes nearest Γ also stand for the longer waves that the mesh misses, so their shares, and those of the lowest frequencies, depend on the mesh. The four-phonon rates are sampled at random, so the lifetime and share of a mode that is scattered mostly that way can be far off.", "It would be 4% higher without four-phonon scattering, the same with one isotope of each element, and the same by relaxation times, which treat every collision as resisting the flow. Tunnelling between modes gives 99% of it, or 2.9 W/(m K), which is left out of the shares of the heat above. In grains of 100 nm, whose walls scatter every phonon, it is 2.90 W/(m K), or 100% as much. That includes 2.9 W/(m K) of tunnelling, which was calculated again with the walls' scattering added to the modes' widths. Of the heat in those grains, tunnelling aside, half is carried below 108 cm⁻¹ and nine tenths below 846, and the lowest three branches carry 10%. With tunnelling, the conductivity within such a grain is 3.93 W/(m K) along a, 2.17 along b and 2.59 along c. Tunnelling isn't calculated again for the mean values without four-phonon scattering and with one isotope of each element, but is held at 2.9 W/(m K).", "By the fitted force constants, the lowest optical mode at Γ is 12 cm⁻¹, with 100% of its kinetic energy on F (50% on F2 and 42% on F3); and the lowest mode of the waves that double the cell, at q = (1/2, 0, 0), is 14 cm⁻¹, with 67% of its kinetic energy on F (25% on F1 and 25% on F3), 13% on P and 13% on Na. Under 40 cm⁻¹ the fit can be off by tens of cm⁻¹, and can hide a weak instability. A mode can be low because its atoms are heavy, so these shares needn't show which atom is held most loosely.", "At 300 K its phonons are strongly damped. Heat then also shifts their frequencies, which is left out, and can change the value by a third or more. The widths and the four-phonon share may be too high, and the conductivity too low, since the crystal has stiff bonds, with phonons up to 3796 cm⁻¹, and where such bonds swing, as in a molecular ion, this method can overstate four-phonon scattering. Hydrogen's zero-point motion is large, and its effect on the force constants is left out. In our test, r²SCAN gave LiH 1.5 times its measured conductivity, and NaH 3 times a pressed pellet's.", "Its harmonic spectrum, by frozen waves, leaves it unsettled whether any mode is imaginary. The lowest came out at 12i cm⁻¹ at Γ."]}, "run_times": {"this_property": ["Drawing of randomly displaced supercells: 4 s on 4 vCPUs (AMD EPYC).", "r²SCAN single point, 40 runs: from 8 s (132 atoms, 2 k-points) to 41 s (220 atoms, 6 k-points) on 16 vCPUs, summing to 12 min.", "r²SCAN DFPT permittivity and Born charges with their ground state (44 atoms, 24 k-points, further k-points of its own for the field's response): 23 s on 16 vCPUs (AMD EPYC).", "phono3py and FourPhonon, phonon Boltzmann transport with three-phonon scattering and randomly sampled four-phonon processes, after a fit of force constants to given forces (44 atoms, 105 three-phonon q-points): 13 min on 16 vCPUs (AMD EPYC).", "Together these used 6.7 vCPU-hours."]}}